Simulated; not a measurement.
{"material": "YRh on AlN(0001)", "family": "contacts to nitride semiconductors", "design": {"semiconductor": "AlN", "face": "(0001)", "contact": "YRh"}, "name": "YRh on AlN(0001)", "semiconductor": "AlN", "semiconductor_face": "(0001)", "contact": "YRh", "contact_structure": "relaxed from COD 2310893", "contact_space_group": "Pm-3m", "spin": "none, so any magnetic order is left out", "terminating_element": null, "segregated_element": null, "method": "Periodic cells of alternating semiconductor and contact, each with two interfaces and its own orientation of the contact, which takes the strain. The learned potential PET-MAD chose each cell's endings and arrangement. Our DFT code then relaxed all but the semiconductor's middle in r²SCAN (PAW, 480 eV). A barrier joins r²SCAN's Fermi level to the bulk's HSE06 band edges through the electrostatic potential in that middle, with spin–orbit coupling in the valence edge. It is the named face's, and the interface energy is the mean of that face's and the opposite one's. The interface energy is against the bulk semiconductor and the strained contact, whose strain energy is the learned potential's, at the chemical potentials given, which are in the middle of any range that is left free, and against the pure element for any added atoms. That with no reservoir has each cell at the potentials that favour it least, of those that the two crystals allow. A relaxation has settled once its forces are under 0.12 eV/Å and the next step promises under 0.03 eV, or once they are under 0.35 eV/Å and two steps have gained under 0.03 eV.", "check_against_measurements": {"summary": "This method failed its comparison with measurements on such contacts. Against published electron barriers of 13 contacts on GaN and AlN, it was 1.16 eV off (root mean square), though studies of n-type and p-type layers differ by more than that among themselves. Within one study, the difference between two contacts was 1.00 eV off, which is worse than the 0.42 eV of predicting none. AlGaN₂, BN, most compounds and interface energies are unchecked. That comparison came before the search was made to favour stoichiometric faces, and a rerun of most of its cases was still worse than predicting none. The calculated gaps of GaN and AlN are 3.15 and 5.61 eV, against a measured 3.43 (Liu et al., MRS Proceedings) and 6.02 (Physical Review B 82, 075208, 2010). So these values are this method's, and aren't known to be a real contact's.", "properties": {}}, "notes": ["on this polar face the barrier is rough, as the potential's slope in the semiconductor's middle is followed in a straight line to the face", "every interface is clean and at 0 K; the search lets the outer 3 to 4 Å of each crystal mix, which for a reactive metal can take up most or all of the contact, as that may be only 11 Å thick", "the search is short and can miss the lowest arrangement, and the barriers have no image lowering or band bending", "the k-mesh is shifted to leave out the zone's centre, so states at a band's very edge aren't sampled; a negative barrier means that the Fermi level lies in the band, and its size is rough", "VASP supplied the band edges' small steps from the k-mesh to the true extrema, and the spin–orbit shift", "in choosing the cells, any more or less N than a stoichiometric face has was priced at whichever end of the semiconductor's range of chemical potentials favours it least", "the search could add or remove outer atoms, so the element that meets the contact needn't be the one that usually ends this face"], "caution": "Some of these results are doubtful; see the notes after them.", "electron_barrier_eV": 3.1, "hole_barrier_eV": 2.5, "hse06_band_gap_eV": 5.61, "interface_energy_J_per_m2": 1.53, "interface_energy_with_no_reservoir_J_per_m2": 1.93, "values_are": "means over the cells", "cells_without_a_result": 0, "barrier_standard_error_eV": 0.19, "barrier_standard_error_is": "from the 0.27 eV by which such a contact's cells usually scatter", "chemical_potentials_against_the_elements_eV": {"Al": -1.63, "N": -1.63, "Y": -0.89, "Rh": -0.89}, "cells": [{"contact_face": "(111)", "contact_strains_percent": [-1.8, -1.8], "area_angstrom2": 58.5, "formula": "Al63N63Rh18Y20", "electron_barrier_eV": 2.96, "hole_barrier_eV": 2.65, "interface_energy_J_per_m2": 1.51, "rough_electron_barrier_at_the_opposite_face_eV": 2.54, "k_mesh": [4, 4, 1], "largest_force_eV_per_angstrom": 0.036, "relaxation_settled": true, "thickest_mixed_layer_angstrom": 1.3, "contact_atoms": 38, "contact_atoms_over_3.6_angstrom_from_the_semiconductors": 26, "structure_from_the_learned_potential": {"lattice_angstrom": [[-1.553, 8.069, 0.0], [-6.212, -5.38, 0.0], [-0.795, -3.916, 36.44]], "species": ["Rh", "Rh", "Rh", "Y", "Y", "Y", "Rh", "Rh", "Rh", "Y", "Y", "Y", "Y", "N", "N", "N", "N", "N", "N", "N", "Al", "Al", "Al", "Al", "Al", "Al", "Al", "N", "N", "N", "N", "N", "N", "N", "Al", "Al", "Al", "Al", "Al", "Al", "Al", "N", "N", "N", "N", "N", "N", "N", "Al", "Al", "Al", "Al", "Al", "Al", "Al", "N", "N", "N", "N", "N", "N", "N", "Al", "Al", "Al", "Al", "Al", "Al", "Al", "N", "N", "N", "N", "N", "N", "N", "Al", "Al", "Al", "Al", "Al", "Al", "Al", "N", "N", "N", "N", "N", "N", "N", "Al", "Al", "Al", "Al", "Al", "Al", "Al", "N", "N", "N", "N", "N", "N", "N", "Al", "Al", "Al", "Al", "Al", "Al", "Al", "N", "N", "N", "N", "N", "N", "N", "Al", "Al", "Al", "Al", "Al", "Al", "Al", "N", "N", "N", "N", "N", "N", "N", "Al", "Al", "Al", "Al", "Al", "Al", "Y", "Al", "Rh", "Rh", "Rh", "Y", "Y", "Y", "Rh", "Rh", "Rh", "Y", "Y", "Y", "Rh", "Rh", "Rh", "Y", "Y", "Y", "Rh", "Rh", "Rh", "Y", "Y", "Y"], "cartesian_positions_angstrom": [[-5.414, -3.269, -15.999], [-3.85, 1.217, -15.823], [-2.344, 5.751, -15.838], [-5.942, -0.655, -14.962], [-4.472, 3.902, -14.88], [-1.162, 0.476, -14.802], [-6.388, 1.86, -14.076], [-3.368, -1.424, -14.041], [-1.967, 3.202, -13.997], [-2.633, 5.868, -12.63], [-3.76, 0.975, -12.501], [-6.273, 3.414, -11.949], [-6.361, -1.801, -11.873], [-4.698, 2.664, -10.408], [-4.731, -2.748, -10.359], [-3.119, 0.073, -10.348], [-3.098, 5.426, -10.336], [-6.217, -0.103, -10.325], [-7.7, 2.678, -10.3], [-1.51, 2.728, -10.228], [-1.564, -0.839, -9.729], [-4.629, 4.508, -9.727], [-4.595, -0.907, -9.681], [-3.09, 1.843, -9.67], [-6.201, 1.678, -9.65], [-1.615, 4.516, -9.592], [-6.25, -3.636, -9.555], [-4.66, 4.481, -7.826], [-1.556, -0.883, -7.812], [-4.645, -0.911, -7.796], [-3.113, 1.81, -7.784], [-6.202, 1.767, -7.779], [-1.563, 4.498, -7.734], [-6.214, -3.6, -7.714], [-3.101, 0.009, -7.183], [-4.663, 2.696, -7.176], [-3.124, 5.4, -7.173], [-4.648, -2.696, -7.165], [-1.552, 8.043, -7.159], [-6.198, -0.018, -7.155], [-1.563, 2.695, -7.148], [-4.654, -2.691, -5.28], [-6.206, -0.005, -5.274], [-3.106, 0.002, -5.29], [-4.662, 2.693, -5.287], [0.001, -0.011, -5.276], [-1.557, 2.689, -5.269], [-3.114, 5.384, -5.284], [-6.211, -3.59, -4.677], [-1.556, 4.485, -4.675], [-4.654, -0.899, -4.672], [-6.21, 1.79, -4.672], [-1.557, -0.896, -4.672], [-3.11, 1.793, -4.674], [-4.659, 4.482, -4.67], [-6.212, -3.586, -2.781], [-1.553, 4.483, -2.781], [-4.659, -0.897, -2.781], [-6.212, 1.793, -2.781], [-1.553, -0.897, -2.781], [-3.106, 1.793, -2.781], [-4.659, 4.483, -2.781], [-4.659, -2.69, -2.193], [-6.212, 0.0, -2.193], [-3.106, 0.0, -2.193], [-4.659, 2.69, -2.193], [0.0, 0.0, -2.193], [-1.553, 2.69, -2.193], [-3.106, 5.38, -2.193], [-4.659, -2.69, -0.294], [-6.212, 0.0, -0.294], [-3.106, 0.0, -0.294], [-4.659, 2.69, -0.294], [0.0, 0.0, -0.294], [-1.553, 2.69, -0.294], [-3.106, 5.38, -0.294], [-6.212, -3.586, 0.294], [-1.553, 4.483, 0.294], [-4.659, -0.897, 0.294], [-6.212, 1.793, 0.294], [-1.553, -0.897, 0.294], [-3.106, 1.793, 0.294], [-4.659, 4.483, 0.294], [-6.212, -3.586, 2.193], [-1.553, 4.483, 2.193], [-4.659, -0.897, 2.193], [-6.212, 1.793, 2.193], [-1.553, -0.897, 2.193], [-3.106, 1.793, 2.193], [-4.659, 4.483, 2.193], [-4.659, -2.69, 2.781], [-6.212, 0.0, 2.781], [-3.106, 0.0, 2.781], [-4.659, 2.69, 2.781], [0.0, 0.0, 2.781], [-1.553, 2.69, 2.781], [-3.106, 5.38, 2.781], [-4.659, -2.69, 4.689], [-6.209, -0.003, 4.693], [-3.11, 0.004, 4.685], [-4.653, 2.691, 4.685], [0.001, 0.004, 4.692], [-1.555, 2.685, 4.685], [-3.11, 5.379, 4.692], [-6.212, -3.577, 5.269], [-1.556, 4.475, 5.253], [-4.651, -0.901, 5.268], [-6.203, 1.796, 5.252], [-1.56, -0.89, 5.253], [-3.106, 1.794, 5.278], [-4.666, 4.479, 5.269], [-1.561, 4.473, 7.16], [-6.198, 1.793, 7.159], [-1.558, -0.883, 7.161], [-4.649, -0.903, 7.189], [-6.21, -3.573, 7.19], [-4.669, 4.48, 7.191], [-3.106, 1.794, 7.191], [-6.216, -0.006, 7.683], [-3.109, 5.389, 7.688], [-7.756, 2.69, 7.686], [-4.659, -2.688, 7.778], [-3.104, 0.014, 7.785], [-1.565, 2.686, 7.785], [-4.648, 2.684, 7.785], [-6.237, 0.007, 9.596], [-7.756, 2.664, 9.601], [-3.087, 5.401, 9.605], [-4.729, 2.724, 9.689], [-1.492, 2.736, 9.691], [-3.1, -0.077, 9.69], [-4.661, -2.689, 9.753], [-1.524, -0.891, 10.162], [-1.567, 4.51, 10.158], [-6.224, 1.766, 10.158], [-4.6, 4.49, 10.254], [-4.697, -0.846, 10.254], [-6.24, -3.643, 10.254], [-3.11, 1.793, 11.011], [-4.668, -2.69, 12.248], [-5.216, -0.156, 12.648], [-0.386, 0.956, 12.653], [-3.76, 4.576, 12.658], [-5.703, 2.623, 13.443], [-1.104, 3.619, 13.443], [-2.544, -0.864, 13.446], [-3.117, 1.794, 14.492], [-1.565, 6.276, 14.589], [-4.671, -2.69, 14.68], [-3.636, 4.472, 15.535], [-5.173, 0.001, 15.53], [-0.536, 0.906, 15.528], [-1.034, 3.579, 16.503], [-2.616, -0.904, 16.512], [-5.703, 2.707, 16.506], [-4.664, -2.694, 17.587], [-1.56, 6.282, 17.528], [-3.121, 1.794, 17.542], [-3.614, 4.499, 18.576], [-5.202, 0.011, 18.552], [-0.537, 0.875, 18.528], [-1.048, 3.556, 19.516], [-2.641, -0.882, 19.546], [-5.646, 2.72, 19.562]]}, "structure_relaxed_in_r2scan": {"lattice_angstrom": [[-1.553, 8.069, 0.0], [-6.212, -5.38, 0.0], [-0.837, -3.832, 36.585]], "species": ["Rh", "Rh", "Rh", "Y", "Y", "Y", "Rh", "Rh", "Rh", "Y", "Y", "Y", "Y", "N", "N", "N", "N", "N", "N", "N", "Al", "Al", "Al", "Al", "Al", "Al", "Al", "N", "N", "N", "N", "N", "N", "N", "Al", "Al", "Al", "Al", "Al", "Al", "Al", "N", "N", "N", "N", "N", "N", "N", "Al", "Al", "Al", "Al", "Al", "Al", "Al", "N", "N", "N", "N", "N", "N", "N", "Al", "Al", "Al", "Al", "Al", "Al", "Al", "N", "N", "N", "N", "N", "N", "N", "Al", "Al", "Al", "Al", "Al", "Al", "Al", "N", "N", "N", "N", "N", "N", "N", "Al", "Al", "Al", "Al", "Al", "Al", "Al", "N", "N", "N", "N", "N", "N", "N", "Al", "Al", "Al", "Al", "Al", "Al", "Al", "N", "N", "N", "N", "N", "N", "N", "Al", "Al", "Al", "Al", "Al", "Al", "Al", "N", "N", "N", "N", "N", "N", "N", "Al", "Al", "Al", "Al", "Al", "Al", "Y", "Al", "Rh", "Rh", "Rh", "Y", "Y", "Y", "Rh", "Rh", "Rh", "Y", "Y", "Y", "Rh", "Rh", "Rh", "Y", "Y", "Y", "Rh", "Rh", "Rh", "Y", "Y", "Y"], "cartesian_positions_angstrom": [[-5.417, -3.33, -16.075], [-3.841, 1.151, -15.883], [-2.344, 5.68, -15.901], [-5.934, -0.723, -14.972], [-4.49, 3.819, -14.91], [-1.169, 0.405, -14.837], [-6.396, 1.773, -14.059], [-3.392, -1.492, -14.019], [-1.964, 3.144, -14.019], [-2.702, 5.769, -12.656], [-3.727, 0.98, -12.516], [-6.287, 3.4, -11.961], [-6.341, -1.762, -11.866], [-4.7, 2.665, -10.379], [-4.73, -2.745, -10.334], [-3.121, 0.075, -10.314], [-3.096, 5.42, -10.311], [-6.217, -0.098, -10.268], [-7.702, 2.686, -10.262], [-1.509, 2.733, -10.189], [-1.56, -0.841, -9.746], [-4.632, 4.505, -9.734], [-4.592, -0.903, -9.671], [-3.091, 1.847, -9.676], [-6.203, 1.685, -9.647], [-1.614, 4.517, -9.582], [-6.249, -3.629, -9.554], [-4.66, 4.484, -7.812], [-1.556, -0.88, -7.8], [-4.645, -0.911, -7.771], [-3.113, 1.813, -7.769], [-6.2, 1.771, -7.758], [-1.564, 4.501, -7.71], [-6.211, -3.596, -7.696], [-3.099, 0.012, -7.19], [-4.661, 2.698, -7.18], [-3.125, 5.404, -7.178], [-4.646, -2.696, -7.167], [-1.553, 8.045, -7.167], [-6.198, -0.014, -7.159], [-1.564, 2.697, -7.155], [-4.652, -2.69, -5.271], [-6.204, -0.004, -5.265], [-3.105, 0.006, -5.282], [-4.662, 2.696, -5.278], [0.001, -0.01, -5.269], [-1.556, 2.691, -5.261], [-3.115, 5.387, -5.276], [-6.211, -3.589, -4.684], [-1.557, 4.487, -4.683], [-4.652, -0.897, -4.678], [-6.209, 1.791, -4.679], [-1.557, -0.893, -4.678], [-3.109, 1.796, -4.68], [-4.658, 4.484, -4.675], [-6.212, -3.586, -2.781], [-1.553, 4.483, -2.781], [-4.659, -0.897, -2.781], [-6.212, 1.793, -2.781], [-1.553, -0.897, -2.781], [-3.106, 1.793, -2.781], [-4.659, 4.483, -2.781], [-4.659, -2.69, -2.193], [-6.212, 0.0, -2.193], [-3.106, 0.0, -2.193], [-4.659, 2.69, -2.193], [0.0, 0.0, -2.193], [-1.553, 2.69, -2.193], [-3.106, 5.38, -2.193], [-4.659, -2.69, -0.294], [-6.212, 0.0, -0.294], [-3.106, 0.0, -0.294], [-4.659, 2.69, -0.294], [0.0, 0.0, -0.294], [-1.553, 2.69, -0.294], [-3.106, 5.38, -0.294], [-6.212, -3.586, 0.294], [-1.553, 4.483, 0.294], [-4.659, -0.897, 0.294], [-6.212, 1.793, 0.294], [-1.553, -0.897, 0.294], [-3.106, 1.793, 0.294], [-4.659, 4.483, 0.294], [-6.212, -3.586, 2.193], [-1.553, 4.483, 2.193], [-4.659, -0.897, 2.193], [-6.212, 1.793, 2.193], [-1.553, -0.897, 2.193], [-3.106, 1.793, 2.193], [-4.659, 4.483, 2.193], [-4.659, -2.69, 2.781], [-6.212, 0.0, 2.781], [-3.106, 0.0, 2.781], [-4.659, 2.69, 2.781], [0.0, 0.0, 2.781], [-1.553, 2.69, 2.781], [-3.106, 5.38, 2.781], [-4.659, -2.69, 4.68], [-6.21, -0.005, 4.682], [-3.11, 0.003, 4.678], [-4.653, 2.691, 4.677], [0.004, 0.003, 4.683], [-1.553, 2.683, 4.677], [-3.11, 5.38, 4.683], [-6.21, -3.58, 5.278], [-1.556, 4.473, 5.261], [-4.653, -0.902, 5.278], [-6.202, 1.793, 5.26], [-1.558, -0.89, 5.261], [-3.105, 1.793, 5.285], [-4.666, 4.479, 5.278], [-1.564, 4.468, 7.154], [-6.193, 1.788, 7.154], [-1.558, -0.881, 7.155], [-4.653, -0.906, 7.184], [-6.206, -3.579, 7.185], [-4.669, 4.482, 7.183], [-3.105, 1.793, 7.187], [-6.221, -0.011, 7.71], [-3.109, 5.39, 7.709], [-7.75, 2.685, 7.709], [-4.658, -2.69, 7.806], [-3.109, 0.01, 7.802], [-1.559, 2.68, 7.805], [-4.648, 2.687, 7.803], [-6.25, -0.004, 9.601], [-7.743, 2.654, 9.601], [-3.088, 5.41, 9.601], [-4.726, 2.735, 9.692], [-1.479, 2.723, 9.694], [-3.11, -0.08, 9.691], [-4.658, -2.689, 9.757], [-1.524, -0.883, 10.167], [-1.581, 4.498, 10.179], [-6.21, 1.757, 10.18], [-4.595, 4.501, 10.29], [-4.706, -0.848, 10.291], [-6.225, -3.655, 10.288], [-3.108, 1.794, 11.022], [-4.657, -2.686, 12.338], [-5.108, -0.184, 12.729], [-0.394, 1.065, 12.729], [-3.811, 4.52, 12.729], [-5.748, 2.606, 13.471], [-1.096, 3.674, 13.477], [-2.49, -0.881, 13.468], [-3.11, 1.794, 14.546], [-1.561, 6.278, 14.734], [-4.661, -2.686, 14.774], [-3.65, 4.457, 15.617], [-5.154, 0.003, 15.607], [-0.541, 0.932, 15.61], [-1.047, 3.591, 16.607], [-2.609, -0.901, 16.592], [-5.716, 2.71, 16.607], [-4.678, -2.686, 17.677], [-1.572, 6.302, 17.617], [-3.147, 1.793, 17.613], [-3.639, 4.507, 18.657], [-5.222, 0.013, 18.644], [-0.556, 0.903, 18.62], [-1.088, 3.566, 19.619], [-2.676, -0.853, 19.642], [-5.68, 2.732, 19.681]]}}, {"contact_face": "(111)", "contact_strains_percent": [-3.6, -3.6], "area_angstrom2": 75.2, "formula": "Al80N81Rh24Y28", "electron_barrier_eV": 3.25, "hole_barrier_eV": 2.36, "interface_energy_J_per_m2": 1.54, "rough_electron_barrier_at_the_opposite_face_eV": 2.03, "k_mesh": [4, 4, 1], "largest_force_eV_per_angstrom": 0.095, "relaxation_settled": true, "thickest_mixed_layer_angstrom": 1.7, "contact_atoms": 52, "contact_atoms_over_3.6_angstrom_from_the_semiconductors": 35, "structure_from_the_learned_potential": {"lattice_angstrom": [[9.318, 0.0, 0.0], [-4.659, 8.069, 0.0], [4.209, -3.267, 36.85]], "species": ["Rh", "Rh", "Rh", "Rh", "Y", "Y", "Y", "Y", "Rh", "Rh", "Rh", "Rh", "Y", "Y", "Y", "Y", "Y", "Y", "N", "N", "N", "N", "N", "N", "N", "N", "N", "Al", "Al", "Al", "Al", "Al", "Al", "Al", "Al", "Al", "N", "N", "N", "N", "N", "N", "N", "N", "N", "Al", "Al", "Al", "Al", "Al", "Al", "Al", "Al", "Al", "N", "N", "N", "N", "N", "N", "N", "N", "N", "Al", "Al", "Al", "Al", "Al", "Al", "Al", "Al", "Al", "N", "N", "N", "N", "N", "N", "N", "N", "N", "Al", "Al", "Al", "Al", "Al", "Al", "Al", "Al", "Al", "N", "N", "N", "N", "N", "N", "N", "N", "N", "Al", "Al", "Al", "Al", "Al", "Al", "Al", "Al", "Al", "N", "N", "N", "N", "N", "N", "N", "N", "N", "Al", "Al", "Al", "Al", "Al", "Al", "Al", "Al", "Al", "N", "N", "N", "N", "N", "N", "N", "N", "N", "Al", "Al", "Al", "Al", "Al", "Al", "Al", "Al", "Al", "N", "N", "N", "N", "N", "N", "N", "N", "N", "Al", "Al", "Al", "Al", "Al", "Al", "Al", "Al", "Al", "N", "N", "N", "N", "N", "N", "N", "N", "N", "Al", "Al", "Al", "Al", "Al", "Al", "Al", "Y", "Y", "Rh", "Al", "Rh", "Rh", "Rh", "Y", "Y", "Y", "Y", "Rh", "Rh", "Rh", "Rh", "Y", "Y", "Y", "Y", "Rh", "Rh", "Rh", "Rh", "Y", "Y", "Y", "Y", "Rh", "Rh", "Rh", "Rh", "Y", "Y", "Y", "Y"], "cartesian_positions_angstrom": [[6.744, 2.335, -16.179], [-0.208, 6.433, -16.143], [2.181, 2.314, -16.059], [4.477, 6.378, -16.08], [2.014, 4.983, -15.151], [-0.234, 1.144, -15.13], [-2.415, 4.968, -15.106], [4.577, 0.957, -14.788], [-2.671, 7.799, -14.212], [4.328, 3.798, -14.196], [2.331, 7.588, -14.145], [-0.19, 3.71, -13.885], [4.586, 6.329, -13.059], [2.053, 2.365, -12.723], [-1.526, 6.631, -12.12], [5.92, 3.414, -12.099], [1.553, 5.963, -11.988], [7.926, 0.99, -11.951], [-3.105, 5.376, -10.523], [9.263, 0.021, -10.346], [1.59, 2.666, -10.341], [1.61, 8.041, -10.328], [3.055, 5.402, -10.332], [0.021, 5.442, -10.317], [7.712, 2.639, -10.32], [-1.548, 8.022, -10.302], [4.7, 2.709, -10.293], [-1.524, 4.466, -9.738], [-3.158, 7.197, -9.703], [3.142, 1.77, -9.709], [4.607, 4.512, -9.693], [0.056, 1.825, -9.643], [1.551, 4.408, -9.625], [3.119, 7.156, -9.597], [0.029, 7.222, -9.6], [6.175, 1.749, -9.587], [-1.559, 4.486, -7.844], [-3.121, 7.166, -7.821], [4.656, 4.498, -7.814], [3.112, 1.789, -7.802], [0.006, 1.797, -7.779], [1.552, 4.472, -7.768], [3.109, 7.169, -7.742], [0.011, 7.18, -7.747], [6.209, 1.78, -7.739], [-3.106, 5.38, -7.187], [3.097, 0.001, -7.178], [-1.552, 2.698, -7.172], [-0.009, 5.375, -7.171], [4.651, 2.696, -7.173], [0.004, 0.001, -7.154], [1.567, 2.677, -7.156], [3.106, 5.374, -7.149], [1.558, 8.065, -7.12], [0.003, 0.0, -5.279], [-1.551, 2.695, -5.289], [-3.105, 5.378, -5.299], [3.1, -0.002, -5.291], [1.556, 2.686, -5.279], [-0.005, 5.375, -5.289], [6.213, -0.002, -5.255], [4.656, 2.694, -5.288], [3.106, 5.376, -5.276], [3.109, 7.17, -4.663], [6.212, 1.798, -4.67], [4.661, 4.482, -4.669], [-3.105, 7.171, -4.67], [0.0, 1.794, -4.669], [-1.555, 4.483, -4.669], [-0.005, 7.17, -4.67], [3.108, 1.791, -4.67], [1.55, 4.48, -4.669], [3.106, 7.173, -2.781], [6.212, 1.793, -2.781], [4.659, 4.483, -2.781], [-3.106, 7.173, -2.781], [0.0, 1.793, -2.781], [-1.553, 4.483, -2.781], [0.0, 7.173, -2.781], [3.106, 1.793, -2.781], [1.553, 4.483, -2.781], [0.0, 0.0, -2.193], [-1.553, 2.69, -2.193], [-3.106, 5.38, -2.193], [3.106, 0.0, -2.193], [1.553, 2.69, -2.193], [0.0, 5.38, -2.193], [6.212, 0.0, -2.193], [4.659, 2.69, -2.193], [3.106, 5.38, -2.193], [0.0, 0.0, -0.294], [-1.553, 2.69, -0.294], [-3.106, 5.38, -0.294], [3.106, 0.0, -0.294], [1.553, 2.69, -0.294], [0.0, 5.38, -0.294], [6.212, 0.0, -0.294], [4.659, 2.69, -0.294], [3.106, 5.38, -0.294], [3.106, 7.173, 0.294], [6.212, 1.793, 0.294], [4.659, 4.483, 0.294], [-3.106, 7.173, 0.294], [0.0, 1.793, 0.294], [-1.553, 4.483, 0.294], [0.0, 7.173, 0.294], [3.106, 1.793, 0.294], [1.553, 4.483, 0.294], [3.106, 7.173, 2.193], [6.212, 1.793, 2.193], [4.659, 4.483, 2.193], [-3.106, 7.173, 2.193], [0.0, 1.793, 2.193], [-1.553, 4.483, 2.193], [0.0, 7.173, 2.193], [3.106, 1.793, 2.193], [1.553, 4.483, 2.193], [0.0, 0.0, 2.781], [-1.553, 2.69, 2.781], [-3.106, 5.38, 2.781], [3.106, 0.0, 2.781], [1.553, 2.69, 2.781], [0.0, 5.38, 2.781], [6.212, 0.0, 2.781], [4.659, 2.69, 2.781], [3.106, 5.38, 2.781], [0.004, -0.005, 4.682], [-1.563, 2.682, 4.689], [-3.109, 5.384, 4.68], [3.103, -0.0, 4.681], [1.555, 2.683, 4.687], [-0.008, 5.386, 4.689], [6.213, 0.01, 4.69], [4.667, 2.685, 4.687], [3.114, 5.384, 4.687], [3.106, 7.185, 5.266], [6.207, 1.793, 5.311], [4.67, 4.475, 5.269], [-3.102, 7.172, 5.282], [-0.009, 1.784, 5.258], [-1.569, 4.477, 5.257], [-0.001, 7.192, 5.266], [3.121, 1.786, 5.269], [1.554, 4.486, 5.225], [1.552, 4.489, 7.12], [-1.573, 4.475, 7.154], [-0.009, 1.781, 7.157], [0.001, 7.202, 7.171], [3.127, 1.788, 7.172], [4.67, 4.47, 7.172], [3.106, 7.189, 7.174], [-3.096, 7.17, 7.195], [6.204, 1.791, 7.265], [-0.016, 5.392, 7.629], [1.558, 2.684, 7.64], [3.116, 5.382, 7.662], [-4.646, 8.063, 7.778], [-1.539, 2.695, 7.782], [6.206, 5.381, 7.792], [3.102, 0.007, 7.807], [1.556, 8.055, 7.816], [4.641, 2.701, 7.847], [-0.003, 5.388, 9.511], [1.555, 2.727, 9.522], [3.079, 5.365, 9.555], [9.27, 0.029, 9.677], [6.202, 5.281, 9.692], [-1.408, 2.76, 9.693], [3.185, 0.063, 9.715], [1.568, 7.926, 9.769], [4.502, 2.783, 9.792], [1.521, 4.501, 9.986], [0.108, 1.792, 10.188], [-1.5, 4.554, 10.199], [-0.038, 7.089, 10.236], [3.172, 7.08, 10.243], [2.988, 1.833, 10.294], [4.583, 4.57, 10.304], [6.221, 1.828, 10.786], [-3.098, 7.159, 11.004], [1.576, 7.384, 12.14], [-0.547, 3.229, 12.404], [4.03, 5.858, 12.598], [1.519, 1.881, 12.591], [-0.659, 5.664, 12.604], [1.869, 4.545, 13.443], [4.0, 0.46, 13.415], [8.578, 0.399, 13.481], [6.244, 4.451, 13.506], [-2.976, 7.164, 14.456], [4.027, 3.082, 14.623], [1.673, 7.109, 14.756], [-0.652, 3.116, 14.801], [1.692, 1.765, 15.55], [-0.666, 5.817, 15.557], [6.31, 1.744, 15.625], [4.049, 5.811, 15.64], [4.011, 0.417, 16.61], [1.676, 4.476, 16.635], [8.65, 0.433, 16.615], [6.353, 4.433, 16.613], [-0.626, 3.116, 17.704], [-2.984, 7.157, 17.626], [3.986, 3.127, 17.658], [1.686, 7.127, 17.709], [1.683, 1.76, 18.7], [-0.672, 5.817, 18.686], [6.324, 1.771, 18.663], [4.027, 5.804, 18.734], [6.329, 4.464, 19.704], [8.665, 0.397, 19.735], [1.704, 4.478, 19.749], [4.007, 0.43, 19.666]]}, "structure_relaxed_in_r2scan": {"lattice_angstrom": [[9.318, 0.0, 0.0], [-4.659, 8.069, 0.0], [4.335, -3.351, 36.947]], "species": ["Rh", "Rh", "Rh", "Rh", "Y", "Y", "Y", "Y", "Rh", "Rh", "Rh", "Rh", "Y", "Y", "Y", "Y", "Y", "Y", "N", "N", "N", "N", "N", "N", "N", "N", "N", "Al", "Al", "Al", "Al", "Al", "Al", "Al", "Al", "Al", "N", "N", "N", "N", "N", "N", "N", "N", "N", "Al", "Al", "Al", "Al", "Al", "Al", "Al", "Al", "Al", "N", "N", "N", "N", "N", "N", "N", "N", "N", "Al", "Al", "Al", "Al", "Al", "Al", "Al", "Al", "Al", "N", "N", "N", "N", "N", "N", "N", "N", "N", "Al", "Al", "Al", "Al", "Al", "Al", "Al", "Al", "Al", "N", "N", "N", "N", "N", "N", "N", "N", "N", "Al", "Al", "Al", "Al", "Al", "Al", "Al", "Al", "Al", "N", "N", "N", "N", "N", "N", "N", "N", "N", "Al", "Al", "Al", "Al", "Al", "Al", "Al", "Al", "Al", "N", "N", "N", "N", "N", "N", "N", "N", "N", "Al", "Al", "Al", "Al", "Al", "Al", "Al", "Al", "Al", "N", "N", "N", "N", "N", "N", "N", "N", "N", "Al", "Al", "Al", "Al", "Al", "Al", "Al", "Al", "Al", "N", "N", "N", "N", "N", "N", "N", "N", "N", "Al", "Al", "Al", "Al", "Al", "Al", "Al", "Y", "Y", "Rh", "Al", "Rh", "Rh", "Rh", "Y", "Y", "Y", "Y", "Rh", "Rh", "Rh", "Rh", "Y", "Y", "Y", "Y", "Rh", "Rh", "Rh", "Rh", "Y", "Y", "Y", "Y", "Rh", "Rh", "Rh", "Rh", "Y", "Y", "Y", "Y"], "cartesian_positions_angstrom": [[6.601, 2.405, -16.216], [-0.351, 6.506, -16.178], [2.014, 2.395, -16.086], [4.32, 6.456, -16.088], [1.858, 5.071, -15.141], [-0.402, 1.207, -15.112], [-2.561, 5.039, -15.117], [4.42, 1.038, -14.825], [-2.799, 7.881, -14.189], [4.177, 3.858, -14.167], [2.2, 7.635, -14.077], [-0.342, 3.774, -13.838], [4.541, 6.355, -13.006], [1.911, 2.432, -12.723], [-1.466, 6.704, -12.217], [5.885, 3.358, -12.178], [1.559, 5.884, -11.972], [7.943, 1.002, -11.923], [-3.114, 5.379, -10.498], [9.259, 0.019, -10.293], [1.576, 2.678, -10.308], [1.608, 8.052, -10.254], [3.056, 5.407, -10.27], [0.029, 5.437, -10.268], [7.72, 2.641, -10.268], [-1.541, 8.022, -10.281], [4.707, 2.709, -10.264], [-1.537, 4.477, -9.76], [-3.146, 7.188, -9.725], [3.143, 1.773, -9.734], [4.621, 4.511, -9.706], [0.053, 1.827, -9.623], [1.551, 4.412, -9.597], [3.111, 7.16, -9.575], [0.029, 7.22, -9.602], [6.179, 1.759, -9.578], [-1.56, 4.489, -7.828], [-3.119, 7.166, -7.809], [4.659, 4.498, -7.796], [3.111, 1.79, -7.795], [0.006, 1.799, -7.748], [1.55, 4.472, -7.732], [3.108, 7.17, -7.706], [0.008, 7.182, -7.727], [6.208, 1.785, -7.713], [-3.105, 5.381, -7.195], [3.095, 0.003, -7.192], [-1.555, 2.704, -7.179], [-0.014, 5.379, -7.178], [4.648, 2.698, -7.184], [0.008, -0.001, -7.161], [1.571, 2.675, -7.159], [3.111, 5.374, -7.153], [1.555, 8.068, -7.125], [0.005, 0.001, -5.27], [-1.551, 2.697, -5.28], [-3.106, 5.38, -5.292], [3.098, 0.0, -5.286], [1.556, 2.686, -5.27], [-0.006, 5.376, -5.28], [6.212, -0.001, -5.245], [4.654, 2.696, -5.281], [3.107, 5.375, -5.265], [3.109, 7.171, -4.673], [6.21, 1.8, -4.68], [4.661, 4.483, -4.677], [-3.105, 7.172, -4.678], [-0.0, 1.796, -4.677], [-1.556, 4.485, -4.677], [-0.007, 7.171, -4.68], [3.107, 1.791, -4.678], [1.55, 4.481, -4.678], [3.106, 7.173, -2.781], [6.212, 1.793, -2.781], [4.659, 4.483, -2.781], [-3.106, 7.173, -2.781], [0.0, 1.793, -2.781], [-1.553, 4.483, -2.781], [0.0, 7.173, -2.781], [3.106, 1.793, -2.781], [1.553, 4.483, -2.781], [0.0, 0.0, -2.193], [-1.553, 2.69, -2.193], [-3.106, 5.38, -2.193], [3.106, 0.0, -2.193], [1.553, 2.69, -2.193], [0.0, 5.38, -2.193], [6.212, 0.0, -2.193], [4.659, 2.69, -2.193], [3.106, 5.38, -2.193], [0.0, 0.0, -0.294], [-1.553, 2.69, -0.294], [-3.106, 5.38, -0.294], [3.106, 0.0, -0.294], [1.553, 2.69, -0.294], [0.0, 5.38, -0.294], [6.212, 0.0, -0.294], [4.659, 2.69, -0.294], [3.106, 5.38, -0.294], [3.106, 7.173, 0.294], [6.212, 1.793, 0.294], [4.659, 4.483, 0.294], [-3.106, 7.173, 0.294], [0.0, 1.793, 0.294], [-1.553, 4.483, 0.294], [0.0, 7.173, 0.294], [3.106, 1.793, 0.294], [1.553, 4.483, 0.294], [3.106, 7.173, 2.193], [6.212, 1.793, 2.193], [4.659, 4.483, 2.193], [-3.106, 7.173, 2.193], [0.0, 1.793, 2.193], [-1.553, 4.483, 2.193], [0.0, 7.173, 2.193], [3.106, 1.793, 2.193], [1.553, 4.483, 2.193], [0.0, 0.0, 2.781], [-1.553, 2.69, 2.781], [-3.106, 5.38, 2.781], [3.106, 0.0, 2.781], [1.553, 2.69, 2.781], [0.0, 5.38, 2.781], [6.212, 0.0, 2.781], [4.659, 2.69, 2.781], [3.106, 5.38, 2.781], [0.004, -0.003, 4.674], [-1.563, 2.683, 4.682], [-3.109, 5.383, 4.673], [3.102, 0.001, 4.672], [1.555, 2.681, 4.676], [-0.008, 5.388, 4.676], [6.213, 0.01, 4.68], [4.668, 2.684, 4.68], [3.114, 5.385, 4.675], [3.107, 7.186, 5.273], [6.208, 1.793, 5.322], [4.668, 4.474, 5.275], [-3.103, 7.172, 5.289], [-0.009, 1.786, 5.268], [-1.567, 4.477, 5.264], [-0.002, 7.192, 5.271], [3.12, 1.787, 5.277], [1.554, 4.485, 5.227], [1.552, 4.49, 7.101], [-1.571, 4.474, 7.151], [-0.006, 1.784, 7.158], [0.0, 7.2, 7.162], [3.122, 1.788, 7.17], [4.669, 4.468, 7.167], [3.107, 7.187, 7.167], [-3.099, 7.171, 7.19], [6.205, 1.794, 7.261], [-0.011, 5.39, 7.644], [1.559, 2.693, 7.665], [3.111, 5.379, 7.674], [-4.649, 8.065, 7.798], [-1.537, 2.696, 7.804], [6.206, 5.378, 7.801], [3.104, 0.005, 7.821], [1.555, 8.053, 7.829], [4.639, 2.699, 7.862], [0.006, 5.392, 9.502], [1.558, 2.742, 9.53], [3.076, 5.366, 9.543], [9.264, 0.039, 9.682], [6.203, 5.272, 9.683], [-1.405, 2.764, 9.711], [3.183, 0.062, 9.715], [1.566, 7.928, 9.756], [4.508, 2.773, 9.795], [1.522, 4.514, 10.035], [0.117, 1.801, 10.214], [-1.49, 4.567, 10.213], [-0.042, 7.085, 10.266], [3.174, 7.078, 10.266], [2.979, 1.83, 10.311], [4.579, 4.573, 10.304], [6.23, 1.819, 10.794], [-3.101, 7.15, 11.018], [1.571, 7.401, 12.15], [-0.512, 3.261, 12.476], [4.032, 5.835, 12.596], [1.503, 1.89, 12.643], [-0.72, 5.651, 12.6], [1.863, 4.576, 13.488], [4.001, 0.475, 13.463], [8.566, 0.39, 13.52], [6.212, 4.464, 13.576], [-2.99, 7.173, 14.505], [3.98, 3.098, 14.763], [1.65, 7.138, 14.794], [-0.68, 3.112, 14.863], [1.654, 1.758, 15.62], [-0.681, 5.821, 15.61], [6.288, 1.734, 15.689], [4.014, 5.831, 15.698], [3.978, 0.416, 16.702], [1.64, 4.468, 16.716], [8.621, 0.433, 16.716], [6.326, 4.436, 16.703], [-0.659, 3.109, 17.793], [-3.005, 7.156, 17.697], [3.96, 3.121, 17.729], [1.657, 7.123, 17.774], [1.651, 1.76, 18.77], [-0.688, 5.808, 18.766], [6.304, 1.762, 18.756], [4.001, 5.795, 18.783], [6.308, 4.458, 19.788], [8.633, 0.39, 19.827], [1.672, 4.473, 19.838], [3.982, 0.421, 19.756]]}}], "notes_on_the_results": {"notes": ["in 1 of its 2 cells the two crystals have mixed, so the interface isn't abrupt: the barrier there is that of the mixed layer found, and not of the contact's own crystal and face, and the interface energy includes the heat of that reaction, as far as this thin cell and short search let it go", "the search could add or remove atoms at the chemical potentials given, as if from a reservoir, and the interface energy includes what that gained; had the two crystals been their only source, with pure elements left over, the same cells would give 1.93 J/m², or less if those elements reacted in turn"]}, "run_times": ["structure search with the learned potential PET-MAD, 2 runs (164 to 213 atoms): 748 to 1,077 s each on 16 vCPUs (AMD EPYC).", "r²SCAN relaxation in our DFT code, 2 runs (164 to 213 atoms): 140 to 289 s each on 16 vCPUs (AMD EPYC).", "r²SCAN single point in our DFT code (164 atoms): 462 s on 16 vCPUs (AMD EPYC).", "r²SCAN single point in our DFT code (213 atoms): 228 s on 16 vCPUs (AMD EPYC)."]}